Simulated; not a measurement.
{"formula": "Ba2PdAu2", "space_group": "C2/m", "property": "electric field gradients and quadrupole couplings", "method": {"name": "r²SCAN", "program": "our DFT code", "known_error": "These runs use's own PAW data, which differ from the ground state's."}, "notes": ["The gradients are for atoms at rest. Vzz is the tensor's principal value of largest size. A coupling is the size of eQVzz/h, for the isotope's tabulated quadrupole moment Q (Stone, IAEA, INDC(NDS)-0833, 2021). A site's number counts its element's sites in the structure's order.", "Spin–orbit coupling is left out, which can move the gradients at and beside Au. In our tests it moved some heavy elements' by next to nothing, and Bi's in Bi₂Se₃ by over half."], "caution": "Some of these results are doubtful; see the notes after them.", "structure": {"cell": {"a": 11.91, "b": 4.566, "c": 12.419, "beta": 117.43}, "sites": [["Ba", "4i", 0.0856, 0, 0.3884], ["Ba", "4i", 0.3059, 0, 0.8648], ["Pd", "4i", 0.4231, 0, 0.1911], ["Au", "4i", 0.0419, 0, 0.9121], ["Au", "4i", 0.3697, 0, 0.3846]], "relaxed_in": "r²SCAN", "starting_structure": "a calculated one from the Alexandria database"}, "values": {"sites": {"Ba1": {"Vzz_1e21_V_per_m2": 3.28, "asymmetry": 0.4, "isotope": "137Ba", "quadrupole_coupling_size_MHz": 18.7, "highest_NQR_line_MHz": 9.62}, "Ba2": {"Vzz_1e21_V_per_m2": -5.43, "asymmetry": 0.78, "isotope": "137Ba", "quadrupole_coupling_size_MHz": 31.0, "highest_NQR_line_MHz": 17.0}, "Pd": {"Vzz_1e21_V_per_m2": 9.11, "asymmetry": 0.3, "isotope": "105Pd", "quadrupole_coupling_size_MHz": 145, "highest_NQR_line_MHz": 42.9}, "Au1": {"Vzz_1e21_V_per_m2": 32.3, "asymmetry": 0.06, "Vzz_axis": "at 88° to its shortest bond (to Pd)", "isotope": "197Au", "quadrupole_coupling_size_MHz": 428, "highest_NQR_line_MHz": 214}, "Au2": {"Vzz_1e21_V_per_m2": -20.8, "asymmetry": 0.66, "Vzz_axis": "along c (towards a neighbouring Pd)", "isotope": "197Au", "quadrupole_coupling_size_MHz": 275, "highest_NQR_line_MHz": 147}}}, "ground_state": {"method": "r²SCAN", "program": "our DFT code", "energy_above_hull_meV_per_atom": 10, "magnetic_order": "none"}, "notes_on_the_results": {"notes": ["By Löwdin's projections in our DFT code, Au1's d orbitals hold 9.72 electrons, and dxy + dx²−y² − (dxz + dyz)/2 − dz² is 0.00, with z along the axis of Vzz; Au2's d orbitals hold 9.73 electrons, and dxy + dx²−y² − (dxz + dyz)/2 − dz² is +0.02, with z along the axis of Vzz. These counts move charge from anions to cations, so they compare only between sites with like neighbours, and to about 0.03 electron. A positive imbalance makes Vzz more positive, but uneven p orbitals, which aren't counted, often outweigh it.", "The gradient at Pd is what is left of large parts that cancel. In our repeats of gradients over 0.3 × 10²¹ V/m² that passed our other checks, our DFT code's and VASP's sizes differed by over a quarter at 3 of 36 sites of Pd.", "The gradient at Au1 and Au2 is less sure than the known error says. Those of linear gold(I) were 11 to 38% too small, and those of square-planar gold(III) up to 1.9 mm/s off, most of all where the measured one is near zero.", "At Ba1, Ba2 and Pd, a coarser mesh of k-points may change the gradient by up to a quarter, or by 0.04 × 10²¹ V/m² where it is small."]}, "run_times": {"this_property": ["Our DFT code, r²SCAN single point with electric field gradients (10 atoms, 1,512 k-points): 1.8 min on 16 vCPUs (Intel Xeon).", "Our DFT code, r²SCAN single point with electric field gradients on a coarser k-mesh as a check (10 atoms, 675 k-points): 2.6 min on 4 vCPUs (Intel Xeon).", "Our DFT code, r²SCAN single point (10 atoms, 384 k-points): 22 s on 16 vCPUs (AMD EPYC).", "Together these used 45 vCPU-minutes."]}}